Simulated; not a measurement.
{"formula": "Li3GaSiO5", "space_group": "Pna2_1", "property": "infrared spectrum", "method": {"name": "r²SCAN, from the harmonic vibrations at Γ and the Born charges", "program": "dft", "known_error": "In our tests of r²SCAN on 200 measured infrared and Raman lines of 41 crystals, half of the frequencies were within 1.6% and nine in ten within 7%, soft ones worst, but no intensity was compared with a measurement."}, "notes": ["By symmetry, the optical modes are 30A2, seen in Raman spectra alone; and 29A1 + 29B1 + 29B2, seen in both Raman and infrared spectra.", "Only a few kinds of bond are examined in naming a mode's motion, so it may also stretch others.", "The lines are at their harmonic, transverse frequencies. Stability away from Γ wasn't calculated. Intensities are areas, averaged over directions and for a mole of the formula as it's written. A relative one has the largest as 100, and is null where symmetry forbids the line. Brackets give the direction of the field that is absorbed. Only the main shares of the kinetic energy are given.", "The remaining notes are on the crystal's structure and ground state.", "The gap in r²SCAN is typically 20 to 30% too narrow, by our tests."], "caution": "Some of these results are doubtful; see the notes after them.", "values": {"infrared_active_lines": 87, "strongest_line_cm-1": 805, "its_intensity_km_per_mol": 579, "total_intensity_km_per_mol": 5489, "highest_polar_longitudinal_frequency_cm-1": 1080, "lines": [{"frequency_cm-1": 70, "symmetry": "A1 (∥ c)", "relative_intensity": 0, "raman_active": true, "kinetic_energy": "Ga 56%, O 32%"}, {"frequency_cm-1": 81, "symmetry": "B1 (∥ a)", "relative_intensity": 0, "raman_active": true, "kinetic_energy": "Ga 51%, O 33%"}, {"frequency_cm-1": 99, "symmetry": "A2", "relative_intensity": null, "raman_active": true, "kinetic_energy": "O 42%, Ga 30%, Si 18%", "motion": "shifts SiO₄ groups"}, {"frequency_cm-1": 103, "symmetry": "B2 (∥ b)", "relative_intensity": 0, "raman_active": true, "kinetic_energy": "O 53%, Si 25%", "motion": "shifts SiO₄ groups"}, {"frequency_cm-1": 113, "symmetry": "A2", "relative_intensity": null, "raman_active": true, "kinetic_energy": "Ga 60%, O 30%"}, {"frequency_cm-1": 140, "symmetry": "B1 (∥ a)", "relative_intensity": 0, "raman_active": true, "kinetic_energy": "O 45%, Ga 28%, Si 20%", "motion": "shifts SiO₄ groups"}, {"frequency_cm-1": 147, "symmetry": "A1 (∥ c)", "relative_intensity": 0, "raman_active": true, "kinetic_energy": "Ga 44%, O 41%"}, {"frequency_cm-1": 147, "symmetry": "B2 (∥ b)", "relative_intensity": 0, "raman_active": true, "kinetic_energy": "Ga 58%, O 27%"}, {"frequency_cm-1": 153, "symmetry": "B1 (∥ a)", "relative_intensity": 2, "raman_active": true, "kinetic_energy": "Ga 46%, O 35%"}, {"frequency_cm-1": 166, "symmetry": "A2", "relative_intensity": null, "raman_active": true, "kinetic_energy": "O 51%, Si 26%, Ga 17%", "motion": "shifts SiO₄ groups"}, {"frequency_cm-1": 180, "symmetry": "A1 (∥ c)", "relative_intensity": 0, "raman_active": true, "kinetic_energy": "O 49%, Si 23%, Ga 20%", "motion": "shifts SiO₄ groups"}, {"frequency_cm-1": 186, "symmetry": "A2", "relative_intensity": null, "raman_active": true, "kinetic_energy": "O 54%, Si 19%, Ga 16%"}, {"frequency_cm-1": 194, "symmetry": "B2 (∥ b)", "relative_intensity": 1, "raman_active": true, "kinetic_energy": "O 46%, Ga 36%"}, {"frequency_cm-1": 204, "symmetry": "A1 (∥ c)", "relative_intensity": 2, "raman_active": true, "kinetic_energy": "O 51%, Ga 24%, Li 16%"}, {"frequency_cm-1": 213, "symmetry": "B1 (∥ a)", "relative_intensity": 0, "raman_active": true, "kinetic_energy": "O 46%, Ga 35%"}, {"frequency_cm-1": 224, "symmetry": "A1 (∥ c)", "relative_intensity": 0, "raman_active": true, "kinetic_energy": "O 70%", "motion": "turns SiO₄ groups"}, {"frequency_cm-1": 225, "symmetry": "A2", "relative_intensity": null, "raman_active": true, "kinetic_energy": "O 57%, Ga 25%, Li 16%"}, {"frequency_cm-1": 230, "symmetry": "B2 (∥ b)", "relative_intensity": 0, "raman_active": true, "kinetic_energy": "O 80%", "motion": "turns SiO₄ groups"}, {"frequency_cm-1": 230, "symmetry": "A2", "relative_intensity": null, "raman_active": true, "kinetic_energy": "O 66%"}, {"frequency_cm-1": 239, "symmetry": "B1 (∥ a)", "relative_intensity": 0, "raman_active": true, "kinetic_energy": "O 81%", "motion": "turns SiO₄ groups"}, {"frequency_cm-1": 244, "symmetry": "A2", "relative_intensity": null, "raman_active": true, "kinetic_energy": "O 55%, Ga 24%, Li 17%"}, {"frequency_cm-1": 247, "symmetry": "B2 (∥ b)", "relative_intensity": 2, "raman_active": true, "kinetic_energy": "Ga 52%, O 41%"}, {"frequency_cm-1": 255, "symmetry": "A1 (∥ c)", "relative_intensity": 0, "raman_active": true, "kinetic_energy": "O 45%, Ga 25%, Si 15%"}, {"frequency_cm-1": 265, "symmetry": "B1 (∥ a)", "relative_intensity": 3, "raman_active": true, "kinetic_energy": "O 77%", "motion": "turns SiO₄ groups"}, {"frequency_cm-1": 266, "symmetry": "A1 (∥ c)", "relative_intensity": 0, "raman_active": true, "kinetic_energy": "O 78%", "motion": "turns SiO₄ groups"}, {"frequency_cm-1": 268, "symmetry": "A2", "relative_intensity": null, "raman_active": true, "kinetic_energy": "O 47%, Ga 38%"}, {"frequency_cm-1": 291, "symmetry": "B2 (∥ b)", "relative_intensity": 0, "raman_active": true, "kinetic_energy": "O 69%, Ga 16%", "motion": "turns SiO₄ groups"}, {"frequency_cm-1": 294, "symmetry": "B2 (∥ b)", "relative_intensity": 0, "raman_active": true, "kinetic_energy": "O 56%, Ga 23%"}, {"frequency_cm-1": 296, "symmetry": "B1 (∥ a)", "relative_intensity": 0, "raman_active": true, "kinetic_energy": "O 54%, Si 20%, Ga 18%"}, {"frequency_cm-1": 308, "symmetry": "B1 (∥ a)", "relative_intensity": 0, "raman_active": true, "kinetic_energy": "O 59%, Li 28%"}, {"frequency_cm-1": 315, "symmetry": "A1 (∥ c)", "relative_intensity": 6, "raman_active": true, "kinetic_energy": "O 74%"}, {"frequency_cm-1": 321, "symmetry": "A2", "relative_intensity": null, "raman_active": true, "kinetic_energy": "O 75%, Li 24%"}, {"frequency_cm-1": 323, "symmetry": "B2 (∥ b)", "relative_intensity": 1, "raman_active": true, "kinetic_energy": "O 80%"}, {"frequency_cm-1": 339, "symmetry": "B2 (∥ b)", "relative_intensity": 1, "raman_active": true, "kinetic_energy": "Li 56%, O 41%"}, {"frequency_cm-1": 343, "symmetry": "B1 (∥ a)", "relative_intensity": 0, "raman_active": true, "kinetic_energy": "O 51%, Li 45%"}, {"frequency_cm-1": 351, "symmetry": "A2", "relative_intensity": null, "raman_active": true, "kinetic_energy": "Li 55%, O 42%"}, {"frequency_cm-1": 355, "symmetry": "A1 (∥ c)", "relative_intensity": 0, "raman_active": true, "kinetic_energy": "Li 64%, O 33%"}, {"frequency_cm-1": 362, "symmetry": "A1 (∥ c)", "relative_intensity": 12, "raman_active": true, "kinetic_energy": "Li 78%, O 18%"}, {"frequency_cm-1": 368, "symmetry": "B1 (∥ a)", "relative_intensity": 2, "raman_active": true, "kinetic_energy": "Li 58%, O 27%"}, {"frequency_cm-1": 370, "symmetry": "B2 (∥ b)", "relative_intensity": 13, "raman_active": true, "kinetic_energy": "Li 81%, O 17%"}, {"frequency_cm-1": 374, "symmetry": "B1 (∥ a)", "relative_intensity": 17, "raman_active": true, "kinetic_energy": "Li 81%, O 18%"}, {"frequency_cm-1": 377, "symmetry": "A1 (∥ c)", "relative_intensity": 11, "raman_active": true, "kinetic_energy": "Li 57%, O 31%"}, {"frequency_cm-1": 377, "symmetry": "A2", "relative_intensity": null, "raman_active": true, "kinetic_energy": "Li 67%, O 26%"}, {"frequency_cm-1": 382, "symmetry": "A1 (∥ c)", "relative_intensity": 83, "raman_active": true, "kinetic_energy": "Li 70%, O 25%"}, {"frequency_cm-1": 383, "symmetry": "B2 (∥ b)", "relative_intensity": 0, "raman_active": true, "kinetic_energy": "Li 69%, O 23%"}, {"frequency_cm-1": 387, "symmetry": "A2", "relative_intensity": null, "raman_active": true, "kinetic_energy": "Li 72%, O 22%"}, {"frequency_cm-1": 395, "symmetry": "A1 (∥ c)", "relative_intensity": 7, "raman_active": true, "kinetic_energy": "Li 49%, O 44%"}, {"frequency_cm-1": 395, "symmetry": "A2", "relative_intensity": null, "raman_active": true, "kinetic_energy": "Li 49%, O 39%"}, {"frequency_cm-1": 399, "symmetry": "B1 (∥ a)", "relative_intensity": 29, "raman_active": true, "kinetic_energy": "Li 65%, O 34%"}, {"frequency_cm-1": 403, "symmetry": "B2 (∥ b)", "relative_intensity": 4, "raman_active": true, "kinetic_energy": "Li 80%, O 18%"}, {"frequency_cm-1": 406, "symmetry": "B1 (∥ a)", "relative_intensity": 0, "raman_active": true, "kinetic_energy": "O 50%, Li 48%"}, {"frequency_cm-1": 410, "symmetry": "A1 (∥ c)", "relative_intensity": 18, "raman_active": true, "kinetic_energy": "Li 56%, O 34%"}, {"frequency_cm-1": 410, "symmetry": "B2 (∥ b)", "relative_intensity": 20, "raman_active": true, "kinetic_energy": "O 56%, Li 44%"}, {"frequency_cm-1": 413, "symmetry": "A2", "relative_intensity": null, "raman_active": true, "kinetic_energy": "Li 53%, O 31%"}, {"frequency_cm-1": 414, "symmetry": "B2 (∥ b)", "relative_intensity": 0, "raman_active": true, "kinetic_energy": "Li 58%, O 35%"}, {"frequency_cm-1": 415, "symmetry": "A2", "relative_intensity": null, "raman_active": true, "kinetic_energy": "Li 52%, O 45%"}, {"frequency_cm-1": 415, "symmetry": "B1 (∥ a)", "relative_intensity": 6, "raman_active": true, "kinetic_energy": "Li 73%, O 24%"}, {"frequency_cm-1": 420, "symmetry": "A1 (∥ c)", "relative_intensity": 0, "raman_active": true, "kinetic_energy": "Li 57%, O 38%"}, {"frequency_cm-1": 421, "symmetry": "A2", "relative_intensity": null, "raman_active": true, "kinetic_energy": "Li 81%"}, {"frequency_cm-1": 425, "symmetry": "B1 (∥ a)", "relative_intensity": 0, "raman_active": true, "kinetic_energy": "Li 64%, O 28%"}, {"frequency_cm-1": 431, "symmetry": "B2 (∥ b)", "relative_intensity": 35, "raman_active": true, "kinetic_energy": "Li 52%, O 37%"}, {"frequency_cm-1": 440, "symmetry": "B2 (∥ b)", "relative_intensity": 1, "raman_active": true, "kinetic_energy": "Li 74%, O 17%"}, {"frequency_cm-1": 441, "symmetry": "A2", "relative_intensity": null, "raman_active": true, "kinetic_energy": "Li 62%, O 28%"}, {"frequency_cm-1": 442, "symmetry": "A1 (∥ c)", "relative_intensity": 3, "raman_active": true, "kinetic_energy": "Li 74%, O 21%"}, {"frequency_cm-1": 448, "symmetry": "A2", "relative_intensity": null, "raman_active": true, "kinetic_energy": "Li 55%, O 41%"}, {"frequency_cm-1": 452, "symmetry": "A1 (∥ c)", "relative_intensity": 1, "raman_active": true, "kinetic_energy": "Li 57%, O 38%"}, {"frequency_cm-1": 460, "symmetry": "B1 (∥ a)", "relative_intensity": 36, "raman_active": true, "kinetic_energy": "Li 69%, O 27%"}, {"frequency_cm-1": 461, "symmetry": "A1 (∥ c)", "relative_intensity": 2, "raman_active": true, "kinetic_energy": "Li 59%, O 32%"}, {"frequency_cm-1": 475, "symmetry": "B2 (∥ b)", "relative_intensity": 0, "raman_active": true, "kinetic_energy": "Li 46%, O 46%"}, {"frequency_cm-1": 475, "symmetry": "B1 (∥ a)", "relative_intensity": 10, "raman_active": true, "kinetic_energy": "Li 55%, O 35%"}, {"frequency_cm-1": 477, "symmetry": "B2 (∥ b)", "relative_intensity": 7, "raman_active": true, "kinetic_energy": "Li 74%, O 22%"}, {"frequency_cm-1": 477, "symmetry": "A2", "relative_intensity": null, "raman_active": true, "kinetic_energy": "Li 53%, O 34%"}, {"frequency_cm-1": 485, "symmetry": "A2", "relative_intensity": null, "raman_active": true, "kinetic_energy": "Li 76%, O 20%"}, {"frequency_cm-1": 486, "symmetry": "A1 (∥ c)", "relative_intensity": 0, "raman_active": true, "kinetic_energy": "Li 71%, O 23%"}, {"frequency_cm-1": 489, "symmetry": "B1 (∥ a)", "relative_intensity": 0, "raman_active": true, "kinetic_energy": "O 46%, Li 43%"}, {"frequency_cm-1": 496, "symmetry": "B1 (∥ a)", "relative_intensity": 2, "raman_active": true, "kinetic_energy": "Li 47%, O 41%"}, {"frequency_cm-1": 502, "symmetry": "B2 (∥ b)", "relative_intensity": 0, "raman_active": true, "kinetic_energy": "Li 55%, O 39%"}, {"frequency_cm-1": 506, "symmetry": "A1 (∥ c)", "relative_intensity": 15, "raman_active": true, "kinetic_energy": "O 74%"}, {"frequency_cm-1": 510, "symmetry": "B2 (∥ b)", "relative_intensity": 37, "raman_active": true, "kinetic_energy": "O 52%, Li 39%"}, {"frequency_cm-1": 512, "symmetry": "B1 (∥ a)", "relative_intensity": 18, "raman_active": true, "kinetic_energy": "O 58%, Li 29%"}, {"frequency_cm-1": 519, "symmetry": "A2", "relative_intensity": null, "raman_active": true, "kinetic_energy": "O 58%, Li 38%"}, {"frequency_cm-1": 520, "symmetry": "B1 (∥ a)", "relative_intensity": 20, "raman_active": true, "kinetic_energy": "O 55%, Li 35%"}, {"frequency_cm-1": 531, "symmetry": "A1 (∥ c)", "relative_intensity": 0, "raman_active": true, "kinetic_energy": "O 65%, Li 32%"}, {"frequency_cm-1": 538, "symmetry": "B2 (∥ b)", "relative_intensity": 18, "raman_active": true, "kinetic_energy": "Li 50%, O 38%"}, {"frequency_cm-1": 557, "symmetry": "B1 (∥ a)", "relative_intensity": 5, "raman_active": true, "kinetic_energy": "O 47%, Li 43%"}, {"frequency_cm-1": 560, "symmetry": "A1 (∥ c)", "relative_intensity": 0, "raman_active": true, "kinetic_energy": "Li 46%, O 41%"}, {"frequency_cm-1": 562, "symmetry": "A2", "relative_intensity": null, "raman_active": true, "kinetic_energy": "O 56%, Li 29%"}, {"frequency_cm-1": 569, "symmetry": "A2", "relative_intensity": null, "raman_active": true, "kinetic_energy": "O 55%, Li 22%, Si 20%", "motion": "bends SiO₄ groups"}, {"frequency_cm-1": 571, "symmetry": "B2 (∥ b)", "relative_intensity": 8, "raman_active": true, "kinetic_energy": "O 72%, Ga 18%", "motion": "stretches Ga–O"}, {"frequency_cm-1": 572, "symmetry": "A1 (∥ c)", "relative_intensity": 41, "raman_active": true, "kinetic_energy": "O 63%, Si 25%", "motion": "bends SiO₄ groups"}, {"frequency_cm-1": 585, "symmetry": "A2", "relative_intensity": null, "raman_active": true, "kinetic_energy": "O 65%", "motion": "stretches Ga–O"}, {"frequency_cm-1": 594, "symmetry": "B2 (∥ b)", "relative_intensity": 2, "raman_active": true, "kinetic_energy": "O 60%, Li 24%", "motion": "bends SiO₄ groups"}, {"frequency_cm-1": 596, "symmetry": "B1 (∥ a)", "relative_intensity": 0, "raman_active": true, "kinetic_energy": "O 58%, Li 23%, Si 18%", "motion": "bends SiO₄ groups"}, {"frequency_cm-1": 618, "symmetry": "B2 (∥ b)", "relative_intensity": 30, "raman_active": true, "kinetic_energy": "O 67%, Si 21%", "motion": "bends SiO₄ groups"}, {"frequency_cm-1": 648, "symmetry": "A2", "relative_intensity": null, "raman_active": true, "kinetic_energy": "O 82%", "motion": "bends SiO₄ groups"}, {"frequency_cm-1": 651, "symmetry": "A1 (∥ c)", "relative_intensity": 4, "raman_active": true, "kinetic_energy": "O 80%", "motion": "bends SiO₄ groups"}, {"frequency_cm-1": 654, "symmetry": "B1 (∥ a)", "relative_intensity": 0, "raman_active": true, "kinetic_energy": "O 71%", "motion": "bends SiO₄ groups"}, {"frequency_cm-1": 686, "symmetry": "A1 (∥ c)", "relative_intensity": 0, "raman_active": true, "kinetic_energy": "O 88%", "motion": "stretches Ga–O"}, {"frequency_cm-1": 686, "symmetry": "B1 (∥ a)", "relative_intensity": 48, "raman_active": true, "kinetic_energy": "O 87%", "motion": "stretches Ga–O"}, {"frequency_cm-1": 733, "symmetry": "B2 (∥ b)", "relative_intensity": 28, "raman_active": true, "kinetic_energy": "O 91%", "motion": "stretches Ga–O"}, {"frequency_cm-1": 753, "symmetry": "A2", "relative_intensity": null, "raman_active": true, "kinetic_energy": "O 90%", "motion": "stretches Ga–O"}, {"frequency_cm-1": 790, "symmetry": "B2 (∥ b)", "relative_intensity": 21, "raman_active": true, "kinetic_energy": "O 69%, Si 30%", "motion": "stretches Si–O antisymmetrically"}, {"frequency_cm-1": 803, "symmetry": "B1 (∥ a)", "relative_intensity": 10, "raman_active": true, "kinetic_energy": "O 65%, Si 35%", "motion": "stretches Si–O antisymmetrically"}, {"frequency_cm-1": 805, "symmetry": "A1 (∥ c)", "relative_intensity": 100, "raman_active": true, "kinetic_energy": "O 64%, Si 35%", "motion": "stretches Si–O antisymmetrically"}, {"frequency_cm-1": 810, "symmetry": "A2", "relative_intensity": null, "raman_active": true, "kinetic_energy": "O 67%, Si 31%", "motion": "stretches Si–O antisymmetrically"}, {"frequency_cm-1": 832, "symmetry": "B2 (∥ b)", "relative_intensity": 8, "raman_active": true, "kinetic_energy": "O 90%", "motion": "stretches Si–O"}, {"frequency_cm-1": 836, "symmetry": "B1 (∥ a)", "relative_intensity": 4, "raman_active": true, "kinetic_energy": "O 93%", "motion": "stretches Si–O"}, {"frequency_cm-1": 840, "symmetry": "A1 (∥ c)", "relative_intensity": 8, "raman_active": true, "kinetic_energy": "O 93%", "motion": "stretches Si–O"}, {"frequency_cm-1": 848, "symmetry": "A2", "relative_intensity": null, "raman_active": true, "kinetic_energy": "O 92%", "motion": "stretches Si–O symmetrically"}, {"frequency_cm-1": 936, "symmetry": "B2 (∥ b)", "relative_intensity": 33, "raman_active": true, "kinetic_energy": "O 67%, Si 32%", "motion": "stretches Si–O antisymmetrically"}, {"frequency_cm-1": 941, "symmetry": "A1 (∥ c)", "relative_intensity": 23, "raman_active": true, "kinetic_energy": "O 63%, Si 37%", "motion": "stretches Si–O antisymmetrically"}, {"frequency_cm-1": 947, "symmetry": "A2", "relative_intensity": null, "raman_active": true, "kinetic_energy": "O 62%, Si 38%", "motion": "stretches Si–O antisymmetrically"}, {"frequency_cm-1": 952, "symmetry": "B1 (∥ a)", "relative_intensity": 56, "raman_active": true, "kinetic_energy": "O 62%, Si 37%", "motion": "stretches Si–O antisymmetrically"}, {"frequency_cm-1": 1008, "symmetry": "A2", "relative_intensity": null, "raman_active": true, "kinetic_energy": "O 54%, Si 46%", "motion": "stretches Si–O antisymmetrically"}, {"frequency_cm-1": 1008, "symmetry": "A1 (∥ c)", "relative_intensity": 0, "raman_active": true, "kinetic_energy": "O 54%, Si 46%", "motion": "stretches Si–O antisymmetrically"}, {"frequency_cm-1": 1012, "symmetry": "B2 (∥ b)", "relative_intensity": 33, "raman_active": true, "kinetic_energy": "O 54%, Si 45%", "motion": "stretches Si–O antisymmetrically"}, {"frequency_cm-1": 1047, "symmetry": "B1 (∥ a)", "relative_intensity": 34, "raman_active": true, "kinetic_energy": "O 55%, Si 43%", "motion": "stretches Si–O antisymmetrically"}]}, "structure": {"cell": {"a": 5.376, "b": 15.544, "c": 4.846}, "sites": [["Li", "4a", 0.1647, 0.0053, 0], ["Li", "4a", 0.167, 0.593, 0.0032], ["Li", "4a", 0.1776, 0.1952, 0.0035], ["Ga", "4a", 0.1684, 0.8009, 0.0049], ["Si", "4a", 0.1665, 0.4024, 0.9997], ["O", "4a", 0.119, 0.6015, 0.4017], ["O", "4a", 0.1597, 0.2034, 0.4076], ["O", "4a", 0.1821, 0.3949, 0.3427], ["O", "4a", 0.1838, 0.9859, 0.3994], ["O", "4a", 0.1867, 0.8132, 0.3876]], "relaxed_in": "r²SCAN", "starting_structure": "a calculated one from the Materials Project"}, "ground_state": {"method": "r²SCAN", "program": "dft", "energy_above_hull_meV_per_atom": 0, "magnetic_order": "none"}, "notes_on_the_results": {"notes": ["The second strongest line, at 382 cm⁻¹, is 83% as strong as the strongest, so a small error could make them change places.", "The Born charges, as means over directions and each element's atoms, are 1.03 for Li, 2.68 for Ga, 2.92 for Si and −1.74 for O. A line's dipole needn't follow from the mean Born charges, since their principal values run from −2.56 to −1.26 for O."]}, "run_times": {"this_property": ["r²SCAN DFPT Γ-point phonons, permittivity and Born charges with their ground state (40 atoms, 24 k-points, further k-points of its own for the field's response): 4.0 min on 16 vCPUs (Intel Xeon)."]}}